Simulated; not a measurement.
{"formula": "SrLa4Se5", "space_group": "I4/mmm", "property": "band gap", "method": {"name": "HSE06, without phonons or spin–orbit coupling", "program": "dft", "known_error": "In our tests HSE06 closed several narrow gaps, of up to 0.3 eV, and an optical one of 0.75 eV. A zero can also be false where the real crystal has a lower symmetry."}, "notes": ["The calculation keeps the crystal's symmetry, so it could miss a gap that needs orbitals or charges to order, or atoms to pair."], "structure": {"cell": {"a": 4.311, "c": 30.59}, "sites": [["Sr", "2a", 0, 0, 0], ["La", "4e", 0, 0, 0.2005], ["La", "4e", 0, 0, 0.3983], ["Se", "2b", 0, 0, 0.5], ["Se", "4e", 0, 0, 0.1], ["Se", "4e", 0, 0, 0.2997]], "relaxed_in": "r²SCAN+rVV10", "starting_structure": "a calculated one from the Alexandria database"}, "values": {"band_gap_eV": 0.0}, "ground_state": {"method": "r²SCAN+rVV10", "program": "dft", "energy_above_hull_meV_per_atom": 15, "band_gap_eV": 0.0, "magnetic_order": "none"}, "run_times": {"this_property": ["HSE06 single point with band energies (10 atoms, 49 k-points, bands at 11 k-points): 4.7 min on 16 vCPUs (AMD EPYC)."]}}